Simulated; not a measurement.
{"material": "amorphous La₂O₃", "defect": "Na in place of La", "method": "These results are calculated by density functional theory, in the hybrid HSE06 unless a key names another functional. The film is modelled by 6 periodic cells, with no surface, which were chosen from 9 for a low energy and a wide gap. First the learned potential PET-MAD-S 1.6 quenched them from the melt at about 400 K/ps, with springs to keep hot anions from pairing. r²SCAN then aged each by keeping whichever of over 100 local disturbances lowered it, and r²SCAN+rVV10 relaxed it to zero stress. Plain r²SCAN then relaxed its atoms once more. Each site is a random La atom of a cell. The film only relaxes about the defect, and isn't melted or annealed with it, so an impurity that was there during growth may be bonded otherwise. Our plane-wave PAW DFT code relaxed each charge at fixed volume and spin, first in r²SCAN (500 eV) from distorted starts and from the neighbouring charges' structures, and then in HSE06 (450 eV) from the best of those, at Γ. Spin–orbit coupling and zero-point motion are left out. Charged cells have Kumagai and Oba's correction, and vertical levels that of Gake et al., both in our own code, with the film's dielectric constants from perturbation theory in r²SCAN, at Γ in one to three of its cells.", "known_error": "In our tests, mostly on vacancies, H and main-group guests in oxides and nitrides, a site's thermodynamic level in HSE06 moved by 0.05 eV in VASP at the same structures (root mean square), by 0.2 in a cell four times as large, and by 0.2 with 60% more starts, which moved a mean of six sites by 0.1. Most hardly moved, and a few by 1 eV or more. Those starts moved HSE06's vertical levels by 0.4 eV, and formation energies in both HSE06 and r²SCAN by 0.2, apart from two sites in Si₃N₄. Where we compared them, HSE06's gaps of such cells lay from about 1.5 eV under measured ones (SiO₂ and AlN) to about 1 over (Nb₂O₅), so whether a level near an edge is in a real film's gap isn't settled.", "check_against_measurements": "In HSE06, eleven vertical levels in amorphous oxides were 0.9 eV from measured absorption, photoemission and detrapping energies (root mean square), which misses our bar of 0.6, though an absorption also has the attraction that these leave out. The error in a change was 1.2 eV, against 2.1 for predicting none. HSE06's thermodynamic levels in two silicate glasses failed against redox potentials in melts: under 80% of pairs were in order, and changes were worse than predicting none. A melt compensates each charge and these cells don't, and the errors follow the defect's charge, by about 1 eV for each unit.", "definitions": "A level is the Fermi level at which two relaxed charges are equal in energy, whatever barrier lies between them. A vertical level keeps the atoms of its first charge, and has no attraction between electron and hole. Each method's edges are its own highest filled and lowest empty levels of the same cell with nothing added. They can be tail states, and they and the film's own traps can lie on the miscoordinated atoms that a fast quench leaves. U is the level at which a charge gains an electron less that at which it loses one. It is given only at sites where every carrier is on or beside the defect, and the spin on the Na changes in both steps with no bond between anions made or broken, so its mean needn't be the difference of the mean levels. A carrier counts as spread if under about half of it lies in a sphere of 15 atoms' volume. So small a cell can't hold a shallow, hydrogen-like state. A state with no unpaired electron is spin-restricted. Each method has its own state of each charge, which is the lowest that it found, except that one with a spread carrier has to be 0.7 eV lower to count, and one with a carrier trapped elsewhere 0.5 eV. Charges that weren't tried can be lower, as the film itself can trap further carriers. A bond is any contact within 0.45 Å of the covalent radii's sum that no third atom bridges at over 80°. Formation energies have the Fermi level at the method's own valence edge, and exchange atoms with bcc Na and double hcp La. They leave out what the glass itself gained, where undoing the defect shows a gain. If the Na held all the change, its formal valence would be the charge plus 3. An atom's spin or share is that in its Voronoi cell.", "charges_tried": ["0", "−1", "−2"], "site": "6 of 6", "place_angstrom": [11.44, 1.19, 5.77], "bonds_of_the_La_that_was_there_in_r2scan": "O at 2.33, O at 2.34, O at 2.37, O at 2.42, O at 2.48 Å", "the_host_cells_atoms_by_number_of_bonds_in_r2scan": {"La": {"5": 3, "6": 23, "7": 14, "8": 2}, "O": {"3": 3, "4": 44, "5": 16}}, "structure_before_relaxing_made_from_the_r2scan_host": {"lattice_angstrom": [[11.763, 0.133, 0.508], [0.148, 12.619, -0.641], [0.507, -0.644, 12.442]], "positions_angstrom": {"La1": [4.9, 6.65, 0.11], "La2": [3.25, 6.05, 3.95], "La3": [11.26, 0.66, 9.32], "La4": [10.27, 8.8, 2.62], "La5": [2.39, 3.33, 6.77], "La6": [8.41, 4.09, 10.87], "La7": [2.24, -0.14, 11.68], "La8": [8.56, 5.63, 2.0], "La9": [11.15, 10.33, 11.17], "La10": [7.39, 9.09, 0.15], "La11": [10.57, 4.49, 8.13], "La12": [5.77, 4.69, 7.75], "La13": [5.37, 11.52, 13.13], "La14": [9.02, 0.75, 11.76], "La15": [5.88, 3.0, 1.33], "La16": [10.83, 2.67, 1.48], "La17": [8.22, 11.24, 5.18], "La18": [4.63, 0.29, 8.05], "La19": [3.09, 0.0, 4.68], "La20": [10.42, 10.08, 7.62], "La21": [5.29, 2.91, 4.64], "La22": [7.67, 7.21, 9.2], "La23": [2.41, 2.78, 2.23], "La24": [2.46, 9.59, 0.31], "La25": [1.73, 9.49, 4.25], "La26": [8.2, 12.56, 1.99], "La27": [4.46, 2.84, 10.71], "La28": [0.79, 7.15, 7.1], "La29": [11.17, 6.83, 11.3], "La30": [8.42, 7.64, 5.76], "La31": [1.03, 3.37, 10.28], "La32": [7.15, 10.84, 9.11], "La33": [8.69, 2.94, 4.54], "La34": [11.38, 5.59, 4.7], "La35": [5.13, 8.79, 6.54], "La36": [3.19, 6.36, 9.71], "La37": [1.31, 6.09, 0.81], "La38": [11.7, 11.97, 2.15], "La39": [7.97, 1.79, 7.76], "La40": [2.54, 10.24, 7.99], "La41": [5.28, 9.07, 2.79], "O42": [1.47, 4.91, 2.9], "O43": [10.33, 1.34, 3.71], "O44": [7.55, 0.8, 4.77], "O45": [3.27, 7.17, 1.8], "O46": [4.41, 1.22, 3.04], "O47": [1.11, 7.24, 4.57], "O48": [9.79, 9.48, 5.41], "O49": [9.73, 9.42, 0.28], "O50": [0.74, 4.85, 6.16], "O51": [6.69, 0.79, 0.65], "O52": [1.86, 7.25, 11.5], "O53": [3.02, 7.94, 7.86], "O54": [6.02, 2.31, 9.01], "O55": [9.95, 2.95, 6.5], "O56": [3.56, 10.74, 2.41], "O57": [0.97, 1.09, 1.41], "O58": [6.95, 3.37, 6.25], "O59": [11.13, 8.57, 9.47], "O60": [6.77, 7.31, 1.73], "O61": [8.06, 9.31, 7.71], "O62": [3.36, 11.28, 6.01], "O63": [6.32, 3.8, 12.03], "O64": [1.75, 2.03, 4.67], "O65": [10.68, 6.77, 1.2], "O66": [4.11, 1.57, 6.24], "O67": [8.5, 3.43, 0.53], "O68": [10.13, 4.22, 3.13], "O69": [8.18, 4.81, 8.68], "O70": [12.67, 11.51, 9.62], "O71": [6.72, 9.39, 4.86], "O72": [3.74, 2.07, 0.28], "O73": [3.93, 10.87, 11.56], "O74": [0.88, 9.51, 6.49], "O75": [3.46, 4.86, 11.63], "O76": [0.66, 9.4, 2.09], "O77": [10.22, 12.44, 6.68], "O78": [3.91, 8.33, 4.59], "O79": [7.13, 3.88, 3.13], "O80": [4.99, 10.53, 8.24], "O81": [4.28, 4.15, 2.76], "O82": [9.38, 6.87, 3.82], "O83": [7.45, 9.13, 10.51], "O84": [1.0, 11.84, 3.81], "O85": [10.2, 6.61, 6.96], "O86": [9.74, 0.25, 0.97], "O87": [6.65, 10.83, 1.75], "O88": [8.63, 6.46, 11.32], "O89": [9.62, 11.54, 9.63], "O90": [4.85, 8.98, 0.29], "O91": [0.86, 3.81, 0.19], "O92": [3.5, 4.12, 8.79], "O93": [6.42, 6.92, 7.04], "O94": [0.72, 11.12, -0.45], "O95": [9.54, 11.03, 2.99], "O96": [9.22, 2.01, 9.71], "O97": [11.63, 1.48, 11.48], "O98": [3.16, 1.04, 9.76], "O99": [0.98, 5.73, 9.03], "O100": [10.74, 4.51, 10.67], "O101": [6.94, -0.33, 7.74], "O102": [5.66, 6.17, 9.94], "O103": [4.16, 4.63, 5.79], "O104": [12.28, 2.61, 8.56], "Na105": [11.44, 1.19, 5.77]}}, "gap_in_hse06_ev": 4.62, "gap_in_r2scan_ev": 3.64, "levels": [{"charges": "0/−1", "above_valence_edge_in_hse06_ev": 1.82, "below_conduction_edge_in_hse06_ev": 2.81, "above_valence_edge_in_r2scan_ev": 0.88, "notes_on_hse06": ["Here a carrier lies mainly on the film's atoms beyond the defect's first neighbours at charge −1, in a trap that the film has anyway or that the defect made."]}, {"charges": "−1/−2", "above_valence_edge_in_hse06_ev": 1.05, "below_conduction_edge_in_hse06_ev": 3.57, "above_valence_edge_in_r2scan_ev": 0.39, "notes_on_hse06": ["Here a carrier lies mainly on the film's atoms beyond the defect's first neighbours at charge −1, in a trap that the film has anyway or that the defect made."]}, {"charges": "0/−2", "above_valence_edge_in_hse06_ev": 1.44, "below_conduction_edge_in_hse06_ev": 3.19, "above_valence_edge_in_r2scan_ev": 0.64}], "states_in_hse06": [{"charge": "0", "unpaired_electrons": 0, "carriers": "on or beside the defect", "lowest_of_the_charges_tried_at_fermi_levels": "below 1.44 eV", "formation_energy_in_r2scan_ev": 6.47, "bonds_of_the_added_Na": "O at 2.21, O at 2.25, O at 2.43, O at 2.48 Å", "new_bonds_between_anions": ["O55–O64 at 1.45 Å"], "other_minima": [{"uncorrected_energy_over_this_in_hse06_ev": 0.89, "unpaired_electrons": 2, "carriers": "some trapped elsewhere in the film"}], "unpaired_electrons_tried_in_either_method": [0, 2], "starts": {"HSE06": 3, "r²SCAN": 19}, "largest_force_ev_per_angstrom": 0.04, "relaxed_positions_of_atoms_that_moved_over_0.15_angstrom": {"La2": [3.31, 5.87, 4.01], "La3": [11.19, 0.87, 9.05], "La4": [10.44, 8.75, 2.8], "La5": [2.44, 3.64, 6.92], "La7": [2.43, -0.11, 11.66], "La12": [5.92, 4.67, 7.67], "La13": [5.51, 11.45, 13.29], "La15": [6.03, 3.03, 1.3], "La17": [8.08, 11.11, 5.14], "La18": [4.49, 0.3, 7.96], "La19": [2.97, -0.11, 4.64], "La21": [5.39, 2.78, 4.63], "La22": [7.54, 7.27, 9.32], "La23": [2.54, 2.89, 1.9], "La24": [2.48, 9.67, 0.18], "La25": [1.7, 9.43, 4.01], "La26": [8.35, 12.54, 2.0], "La33": [8.92, 2.86, 4.57], "La39": [7.89, 1.55, 7.71], "La40": [2.39, 10.27, 7.81], "O42": [1.58, 4.8, 2.89], "O43": [10.14, 1.32, 3.35], "O46": [4.26, 1.18, 3.05], "O47": [0.47, 7.51, 3.49], "O49": [9.75, 9.48, 0.14], "O50": [1.57, 5.44, 5.71], "O54": [5.96, 2.2, 8.86], "O55": [10.2, 2.41, 6.72], "O58": [7.12, 3.27, 6.25], "O64": [-0.86, 3.31, 5.48], "O66": [3.67, 1.67, 6.12], "O70": [12.31, 11.48, 9.09], "O71": [6.64, 9.22, 4.91], "O72": [3.79, 2.16, 0.12], "O73": [4.06, 10.96, 11.69], "O74": [0.85, 9.38, 6.27], "O76": [0.75, 9.66, 1.82], "O77": [9.86, 12.26, 6.77], "O78": [3.76, 8.22, 4.63], "O79": [7.24, 3.63, 3.19], "O80": [4.82, 10.58, 8.24], "O81": [4.41, 4.06, 2.81], "O83": [7.32, 9.18, 10.61], "O85": [10.4, 6.39, 6.83], "O86": [9.74, 0.22, 0.81], "O87": [6.71, 10.76, 1.89], "O89": [9.38, 11.54, 9.66], "O92": [3.7, 4.22, 8.71], "O94": [0.82, 11.24, -0.73], "O95": [9.7, 11.02, 3.03], "O97": [11.57, 1.52, 11.34], "O99": [1.09, 5.6, 8.83], "O101": [6.71, -0.43, 7.62], "O103": [4.4, 4.52, 5.78], "O104": [12.35, 2.82, 8.65], "Na105": [10.76, 0.36, 5.55]}}, {"charge": "−1", "unpaired_electrons": 1, "carriers": "some trapped elsewhere in the film", "formation_energy_in_r2scan_ev": 7.36, "correction_included_in_hse06_ev": 0.28, "bonds_of_the_added_Na": "O at 2.35, O at 2.35, O at 2.45, O at 2.73 Å", "atoms_with_most_spin": [{"atom": "O90", "spin": 0.66, "from_the_added_atom_angstrom": 8.0, "bonds": "La at 2.40, La at 2.47, La at 2.59, La at 2.80 Å"}, {"atom": "O45", "spin": 0.33, "from_the_added_atom_angstrom": 7.9, "bonds": "La at 2.43, La at 2.60, La at 2.70, La at 2.75, La at 2.85 Å"}], "other_minima": [{"uncorrected_energy_over_this_in_hse06_ev": 0.43, "unpaired_electrons": 1}, {"uncorrected_energy_over_this_in_hse06_ev": 0.62, "unpaired_electrons": 1, "carriers": "on or beside the defect"}], "unpaired_electrons_tried_in_either_method": [1], "starts": {"HSE06": 3, "r²SCAN": 11}, "largest_force_ev_per_angstrom": 0.044, "relaxed_positions_of_atoms_that_moved_over_0.15_angstrom": {"La1": [4.99, 6.52, 0.02], "La24": [2.32, 9.67, 0.37], "La33": [8.82, 2.82, 4.58], "La38": [11.7, 12.13, 2.35], "O42": [1.56, 5.07, 2.84], "O43": [10.11, 1.33, 3.36], "O45": [3.47, 7.42, 1.7], "O55": [9.93, 2.78, 6.61], "O64": [1.93, 2.21, 4.53], "O77": [10.0, 12.25, 6.85], "O83": [7.23, 9.04, 10.56], "O86": [9.66, 0.21, 0.84], "O89": [9.51, 11.46, 9.72], "O90": [4.66, 8.88, 0.32], "O94": [0.67, 11.19, -0.33], "Na105": [11.54, 1.35, 5.68]}}, {"charge": "−2", "unpaired_electrons": 0, "lowest_of_the_charges_tried_at_fermi_levels": "above 1.44 eV", "formation_energy_in_r2scan_ev": 7.74, "correction_included_in_hse06_ev": 0.6, "bonds_of_the_added_Na": "O at 2.35, O at 2.37, O at 2.49, O at 2.69 Å", "unpaired_electrons_tried_in_either_method": [0], "starts": {"HSE06": 2, "r²SCAN": 9}, "largest_force_ev_per_angstrom": 0.01, "relaxed_positions_of_atoms_that_moved_over_0.15_angstrom": {"La33": [8.82, 2.82, 4.58], "La38": [11.73, 12.09, 2.33], "O43": [10.13, 1.32, 3.38], "O55": [9.93, 2.81, 6.61], "O64": [1.91, 2.16, 4.57], "O77": [10.02, 12.27, 6.83]}}]}